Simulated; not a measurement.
{"formula": "Zn0.875Pt0.125O", "space_group": "P6_3mc", "property": "random alloy", "of": {"alloy": "Zn1-xPtxO", "x": 0.125}, "method": {"name": "r²SCAN on a special quasirandom cell of 64 atoms, at 0 K and without the entropy of mixing; the gap is HSE06's without spin–orbit coupling, from that cell's highest filled level to its lowest empty one", "program": "The DFT code, and icet 4.0 for the arrangement", "known_error": "We have no test on such magnets, and in our tests on 44 magnetic insulators of 3d metals HSE06 missed the measured gap by 0.7 eV on average."}, "notes": ["The gap is that of one small arrangement, whose outermost levels may lie on a few atoms, so it can differ in a larger cell.", "Without a U, r²SCAN's gap in a compound with moments on an open d shell can be several times too narrow, or missing.", "HSE06 can hold up the moments of an open d shell, and open a false gap in a compound that is really a metal, or make a real gap far too wide.", "Spin–orbit coupling is left out, though it is strong on Pt, and can change or remove the moments, and with them the order and any gap.", "The cell holds only 4 Pt atoms, so it is a rough stand-in for a random alloy.", "The distances are means over each shared site's 4 nearest atoms in the structure that is given, and leave out any bond that the cell has formed since.", "The formation energy is relative to fcc Pt, hcp Zn and O₂ molecules."], "caution": "Some of these results are doubtful; see the notes after them.", "structure": {"cell": {"a": 3.214, "c": 5.378}, "sites": [[{"Zn": 0.875, "Pt": 0.125}, "2b", "1/3", "2/3", 0], ["O", "2b", "1/3", "2/3", 0.3626]], "relaxed_in": "r²SCAN", "starting_structure": "one between the relaxed ZnO and PtO, both begun in the structure of ZnO, which is a measured one from the Crystallography Open Database"}, "values": {"band_gap_eV": 1.18, "mixing_energy_meV_per_atom": 42.2, "interaction_parameter_eV_per_shared_site": 0.771, "formation_energy_eV_per_atom": -1.365, "net_spin_moment_μB_per_atom": 0.03, "mean_sizes_of_spin_moments_in_atomic_spheres_μB": {"Pt": 0.19}, "density_g_per_cm3": 6.74, "volume_Å3_per_atom": 12.01, "volume_above_vegards_law_percent": 0.8, "mean_lengths_of_the_given_structures_bonds_Å": {"Zn–O": 1.99, "Pt–O": 2.24}}, "ground_state": {"method": "r²SCAN", "program": "dft", "energy_above_hull_meV_per_atom": 132}, "notes_on_the_results": {"notes": ["The cell didn't keep the structure that is given, since its atoms moved up to 1.1 Å from their sites, so its values are those of a distorted form.", "PtO keeps this space group, but differs much from ZnO in its atoms' places or its cell's shape, and the mixing energy and Vegard's law are taken from that form.", "By a learned potential, PtO would distort in this structure and gain 281 meV per atom. Its energy and volume leave that out, while the alloy's cell was free to distort, so the mixing energy may be too low, and the departure from Vegard's law may be the distortion's.", "Among measured and predicted phases the hull is of ZnO (P6_3mc), ZnPt3O6 (Cmmm) and Pt, and lies 90 meV per atom below those end members.", "Neither end member was found to have moments, and the cell was started with parallel spins on Pt. Another cell, which was started without spin, gave a mixing energy of 43.7 meV per atom, at x = 0.125. No other start was tried, so a lower state may exist.", "The structure is the supercell's average, in ZnO's symmetry, and the atoms lie up to 1.12 Å from its sites. A learned potential took the relaxation's first steps, and DFT finished it."]}, "run_times": {"this_property": ["r²SCAN single point, 2 runs (4 atoms): 5 s (1,008 k-points) and 6 s (245 k-points, spin-polarised) on 4 vCPUs (Intel Xeon).", "r²SCAN relaxation (4 atoms, 245 k-points, 4 steps): 5 s on 4 vCPUs (Intel Xeon).", "r²SCAN single point with band energies, 2 runs (4 atoms, 245 k-points): 4 s (bands at 3 k-points) and 6 s (bands at 125 k-points) on 4 vCPUs (Intel Xeon).", "The learned potential PET-MAD, first guess at the structure, which DFT may not use (4 atoms): 17 s on 4 vCPUs (AMD EPYC).", "r²SCAN single point, 10 runs: from 5 s (4 atoms, 400 k-points, spin-polarised, light settings) to 11 s (8 atoms, 200 k-points, spin-polarised, light settings) on 4 vCPUs (AMD EPYC), summing to 74 s.", "r²SCAN single point, 2 runs (64 atoms): 5.1 min (6×6×6 k-mesh) and 5.8 min (5×5×5 k-mesh, spin-polarised) on 16 vCPUs (AMD EPYC).", "r²SCAN relaxation, 3 runs (4 atoms): from 8 s (400 k-points, 4 steps) to 11 s (320 k-points, 10 steps) on 4 vCPUs (AMD EPYC), summing to 29 s.", "r²SCAN relaxation, 3 runs: from 14 s (4 atoms, 5,290 k-points, 6 steps) to 6.2 min (64 atoms, 4×4×4 k-mesh, spin-polarised, 5 steps) on 16 vCPUs (AMD EPYC), summing to 9.5 min.", "r²SCAN single point with band energies (4 atoms, 1,176 k-points, bands at 356 k-points): 13 s on 4 vCPUs (AMD EPYC).", "r²SCAN single point with band energies, 2 runs (64 atoms, 5×5×5 k-mesh, spin-polarised): 7.4 min (bands at 60 k-points) and 9.5 min (bands at 127 k-points) on 16 vCPUs (AMD EPYC).", "The learned potential PET-OMat, relaxations of the shaken end members, with the choice of their supercell (64 atoms): 3.1 min on 4 vCPUs (AMD EPYC).", "icet and the learned potential PET-OMat, search for a special quasirandom structure, and its relaxation to start DFT from (64 atoms): 87 s on 4 vCPUs (AMD EPYC).", "r²SCAN relaxation, unconverged, 7 runs (64 atoms, 4×4×4 k-mesh): from 4.5 min (8 steps) to 16 min (spin-polarised, 7 steps) on 16 vCPUs (AMD EPYC), summing to 62 min.", "HSE06 single point with band energies (64 atoms, 8 k-points, bands at 3 k-points, spin-polarised): 24 min on 32 vCPUs (AMD EPYC).", "Together these used 40 vCPU-hours.", "Its runs, timed or not, include those on its pure end members."]}}